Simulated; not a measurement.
{"formula": "Sc6CSe3", "space_group": "P2_1/c", "property": "relaxed structure and formation energy", "method": {"name": "r²SCAN", "program": "dft", "known_error": "On compounds other than oxides and halides in our tests, it missed measured formation enthalpies by 0.06 eV per atom and volumes by 1.6% on average. Its competing phases and elements may have used any of our builds. Put on one zero, their energies agreed within 0.13 meV per atom in nine of ten, but about one magnetic run in fifty ended in another state."}, "notes": ["A learned potential took the relaxation's first steps, and DFT finished it. No distortion of lower symmetry was looked for, except any that an order of spins or orbitals brings, so the crystal may be unstable against one.", "The hull is built from a list of measured and predicted phases of these elements, in the same method. Most of those were relaxed by a learned potential and then loosely by DFT, which in a few left the potential's cell as it was.", "In our tests the cohesive energies of 22 transition metals missed by 0.4 eV per atom on average, and a compound carries its elements' errors in proportion.", "The states at the Fermi level are averaged over about 0.1 eV.", "A label such as Sc1 counts that element's sites, in the structure's order.", "The formation energy is relative to hcp Sc (ferromagnetic in r²SCAN, unlike the real metal; the moments lower that metal by about 40 meV per Sc atom), graphite and trigonal Se.", "Our list of phases has no other structure of this formula, so none was compared."], "structure": {"cell": {"a": 6.116, "b": 6.981, "c": 10.715, "beta": 123.09}, "sites": [["Sc", "4e", 0.0736, 0.037, 0.2315], ["Sc", "4e", 0.2003, 0.7134, 0.0603], ["Sc", "4e", 0.3744, 0.1585, 0.0516], ["C", "2a", 0, 0, 0], ["Se", "2d", 0.5, 0, 0.5], ["Se", "4e", 0.3084, 0.1179, 0.7477]], "relaxed_in": "r²SCAN", "before_relaxation": {"source": "a calculated one from the Alexandria database", "space_group": "P2_1/c", "cell": {"a": 6.152, "b": 7.001, "c": 10.653, "beta": 122.48}, "sites": [["Sc", "4e", 0.0759, 0.0383, 0.2326], ["Sc", "4e", 0.2031, 0.713, 0.0627], ["Sc", "4e", 0.3697, 0.1584, 0.0506], ["C", "2a", 0, 0, 0], ["Se", "2d", 0.5, 0, 0.5], ["Se", "4e", 0.3123, 0.1163, 0.7535]]}}, "values": {"formation_energy_eV_per_atom": -1.214, "energy_above_hull_meV_per_atom": 91, "cohesive_energy_eV_per_atom": 5.15, "band_gap_eV": 0.0, "states_at_fermi_level_per_eV_per_atom": 0.65, "unenhanced_sommerfeld_coefficient_mJ_per_K2_per_mol_of_atoms": 1.54, "density_g_per_cm3": 4.49, "volume_Å3_per_atom": 19.16, "magnetic_order": "none", "dimensions_of_bonding": 3, "is_polar": false, "nearest_neighbours_Å": {"Sc–C": 2.25, "Sc–Se": 2.64}, "neighbours": {"Sc1": "1 C at 2.28 Å, 3 Se (1 at 2.64, 1 at 2.69 and 1 at 2.76 Å) and 10 Sc at 3.08 to 3.70 Å", "Sc2": "1 C at 2.25 Å, 4 Se at 2.70 to 3.13 Å and 9 Sc at 3.15 to 3.66 Å", "Sc3": "1 C at 2.32 Å, 4 Se at 2.65 to 3.07 Å and 8 Sc at 3.08 to 3.57 Å", "C": "6 Sc (2 at 2.25, 2 at 2.28 and 2 at 2.32 Å)", "Se1": "6 Sc (2 at 2.64, 2 at 2.65 and 2 at 2.70 Å)", "Se2": "8 Sc at 2.69 to 3.13 Å"}, "lowest_mixture_of_other_formulas": [{"formula": "Sc6CSe5", "space_group": "C2/m", "share_of_atoms": 0.646, "formation_energy_eV_per_atom": -1.71, "structure_is_by_analogy": true}, {"formula": "Sc", "share_of_atoms": 0.185}, {"formula": "Sc6C3Se2", "space_group": "C2/m", "share_of_atoms": 0.169, "formation_energy_eV_per_atom": -1.18, "structure_is_from": "Alexandria"}], "energy_above_that_mixture_meV_per_atom": 91}, "notes_on_the_results": {"notes": ["Through its 1 C and 3 Se, Sc1 shares edges with 6 Sc, and corners with 12 Sc (Sc–C/Se–Sc 82 to 180°). Through their 1 C and 4 Se, Sc2 and Sc3 each share edges with 9 Sc, and corners with 13 Sc (Sc–C/Se–Sc 82 to 180°).", "No lower state came from starting with parallel or opposed spins. The first, coarse run had moments, which died in the relaxation."]}, "run_times": {"relaxation_and_ground_state": ["The learned potential PET-MAD, first guess at the structure, which DFT may not use (20 atoms): 23 s on 4 vCPUs (AMD EPYC).", "r²SCAN single point (20 atoms, 24 k-points, spin-polarised): 54 s on 4 vCPUs (Intel Xeon).", "r²SCAN single point, 12 runs (20 atoms): from 14 s (90 k-points, light settings) to 83 s (90 k-points, spin-polarised, light settings) on 16 vCPUs, summing to 10 min.", "r²SCAN relaxation, 2 runs (20 atoms, 96 k-points, spin-polarised, 7 steps): 85 s to 2.1 min each on 16 vCPUs.", "r²SCAN single point with band energies (20 atoms, 120 k-points, bands at 200 k-points): 16 s on 16 vCPUs (AMD EPYC).", "Together these used 3.9 vCPU-hours."]}}